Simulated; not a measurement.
{"formula": "Ag2CoGaF7", "space_group": "Imma", "property": "electronic permittivity and Born charges", "method": {"name": "HSE06 perturbation theory, with the ions held, on the structure from r²SCAN+U (U = 2.3 eV on Co), in its magnetic order", "program": "dft", "known_error": "In our tests of HSE06 on 15 magnetic insulators, beside four in which it gave no value or didn't finish, the electronic permittivity was typically 6% from the measured one, and no crystal's mean error was much over 10%, except in two compounds of Eu, whose values were 20 and 51% too high."}, "notes": ["The indices and the reflectance, at normal incidence, hold well below the gap and above the vibrations, and the polarisability is by Clausius and Mossotti's relation. A single permittivity is a mean over directions, and the single index and the reflectance follow from the mean electronic permittivity. The principal indices are listed lowest first, and the birefringence is their spread.", "Tensors have x along a and y in the plane of a and b, and a Born tensor is that of the atom at its site's listed position, with a row for each direction of the field. An element's sites are numbered in the structure's order.", "The structure's stability wasn't tested in HSE06.", "The remaining notes are on the crystal's structure and ground state.", "In our tests on five chlorides and bromides, the gap in r²SCAN with a U was up to 1.5 eV too narrow. We have tested no fluoride, whose gap may be several eV too narrow.", "r²SCAN+U can choose the wrong magnetic order, or give one to a crystal that really has none."], "structure": {"cell": {"a": 7.3, "b": 10.249, "c": 7.751}, "sites": [["Ag", "4a", 0, 0, 0], ["Ag", "4c", 0.25, 0.25, 0.25], ["Co", "4d", 0.25, 0.25, 0.75], ["Ga", "4b", 0, 0, 0.5], ["F", "4e", 0, 0.25, 0.8539], ["F", "8h", 0, 0.0867, 0.2812], ["F", "16j", 0.1879, 0.1155, 0.5651]], "relaxed_in": "r²SCAN+U (U = 2.3 eV on Co)", "starting_structure": "a calculated one from the Materials Cloud three-dimensional crystals database, as copied in the data set Massive Atomic Diversity"}, "values": {"electronic_permittivity": 2.46, "refractive_index": 1.57, "principal_refractive_indices": [1.566, 1.568, 1.576], "birefringence": 0.01, "reflectance_below_the_gap": 0.049, "electronic_polarisability_Å3_per_formula_unit": 11.4, "electronic_permittivity_tensor": [[2.48, 0, 0], [0, 2.45, 0], [0, 0, 2.46]], "born_charges_e": [{"site": "Ag1", "mean": 1.38, "tensor": [[1.41, 0, 0], [0, 1.28, 0.07], [0, 0.05, 1.45]]}, {"site": "Ag2", "mean": 1.37, "tensor": [[1.44, 0, -0.16], [0, 1.45, 0], [-0.17, 0, 1.21]]}, {"site": "Co", "mean": 2.29, "tensor": [[2.26, 0, -0.07], [0, 2.17, 0], [-0.06, 0, 2.45]]}, {"site": "Ga", "mean": 3.17, "tensor": [[3.24, 0, 0], [0, 3.17, -0.21], [0, -0.16, 3.1]]}, {"site": "F1", "mean": -1.19, "tensor": [[-1.61, 0, 0], [0, -0.97, 0], [0, 0, -0.97]]}, {"site": "F2", "mean": -1.18, "tensor": [[-1.0, 0, 0], [0, -1.12, 0.15], [0, 0.17, -1.43]]}, {"site": "F3", "mean": -1.16, "tensor": [[-1.18, -0.27, -0.12], [-0.27, -1.21, -0.27], [-0.13, -0.28, -1.09]]}]}, "ground_state": {"method": "r²SCAN+U", "program": "dft", "energy_above_hull_meV_per_atom": 9, "magnetic_order": "antiferromagnetic"}, "run_times": {"this_property": ["HSE06 single point (22 atoms, 16 k-points, spin-polarised): 3.5 min on 16 vCPUs (AMD EPYC).", "HSE06 DFPT permittivity and Born charges with their ground state (22 atoms, 16 k-points, spin-polarised): 32 min on 32 vCPUs (AMD EPYC).", "Together these used 18 vCPU-hours."]}}